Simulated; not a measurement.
{"formula": "Hf", "space_group": "P6_3/mmc", "property": "plasma frequency and Fermi velocity", "method": {"name": "r²SCAN", "program": "The DFT code and BoltzTraP2 26.3.1", "known_error": "In our tests on 28 metals, its plasma frequencies missed the measured ones by 13% in the median and were mostly too high, most of all in the magnets Fe and FeSn, at 1.7 and 2.6 times the measured."}, "notes": ["BoltzTraP2 interpolated the bands from 805 irreducible k-points. The sums over the Fermi surface are at 300 K, without spin–orbit coupling. The plasma frequency is Drude's, unscreened. All electrons are taken to have one mean free path λ, which isn't calculated. Correlations that make electrons heavier are left out.", "The remaining notes are on the crystal's structure and ground state.", "A crystal with this formula and space group has been made, but this one began from another, predicted structure, and needn't have the same arrangement of atoms."], "structure": {"cell": {"a": 3.184, "c": 15.374}, "sites": [["Hf", "2b", 0, 0, 0.25], ["Hf", "4f", "1/3", "2/3", 0.083]], "relaxed_in": "r²SCAN", "starting_structure": "a calculated one from the Alexandria database"}, "values": {"plasma_frequency_eV": 4.39, "rms_fermi_velocity_1e5_m_per_s": 3.81, "resistivity_times_mean_free_path_1e-16_ohm_m2": 10.2, "lowest_plasma_frequency_eV": 3.47, "highest_plasma_frequency_eV": 4.78, "resistivity_times_mean_free_path_along_best_axis_1e-16_ohm_m2": 8.72, "resistivity_times_mean_free_path_along_worst_axis_1e-16_ohm_m2": 15.3}, "ground_state": {"method": "r²SCAN", "program": "dft", "energy_above_hull_meV_per_atom": 65, "magnetic_order": "none"}, "notes_on_the_results": {"notes": ["The plasma frequency is 4.78 eV in the ab plane and 3.47 along c, with a root mean square of 4.39. On their own k-mesh, these sums have 1.14 states per eV and atom at the Fermi level.", "The resistivity times λ is 8.72 × 10⁻¹⁶ Ω m² in the ab plane and 15.3 along c, with a harmonic mean of 10.2.", "The remaining notes are on the crystal's structure and ground state.", "Another structure of this formula, a measured one (COD 1539076) in space group P6_3/mmc too but with its atoms arranged differently, lies 65 meV per atom below the crystal."]}, "run_times": {"this_property": ["r²SCAN single point with band energies, 2 runs (6 atoms, 432 k-points): 13 s (bands at 54 k-points) and 20 s (bands at 144 k-points) on 4 vCPUs (AMD EPYC).", "r²SCAN single point with band energies, 5 runs (6 atoms, 432 k-points): from 11 s (bands at 320 k-points) to 17 s (bands at 805 k-points) on 16 vCPUs (AMD EPYC), summing to 66 s.", "BoltzTraP2, band interpolation and Boltzmann transport, 4 runs (6 atoms, 12 bands): from 4 s (54 irreducible k-points) to 9 s (805 irreducible k-points) on 4 vCPUs (AMD EPYC), summing to 23 s.", "Together these used 21 vCPU-minutes."]}}